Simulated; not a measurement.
{"formula": "Y2Co3Si5", "space_group": "Ibam", "property": "Bader charges", "method": {"name": "r²SCAN, with Bader's analysis of the density", "program": "our DFT code", "known_error": "In our tests on over 100 crystals, our DFT code's and VASP's mean charges of an element differed by 0.01 e in the median, and by about 0.3 e at most, in perchlorates, where our DFT code's match a calculation with all the electrons."}, "notes": ["Sites are numbered by element in the order of the structure's list, and are given only where an element's atoms differ by 0.05 e or more.", "A Bader charge is not an oxidation state: in a salt it's usually smaller, and in an alloy it also counts how the atoms share the space.", "Our own script averages the atoms' charges, and gives any maximum of the density on a bond between two like atoms of a non-metal or metalloid to those atoms.", "Electrons between the atoms, as in an electride, count as an atom's unless the density has a maximum there.", "The remaining notes are on the crystal's structure and ground state.", "r²SCAN can give a metal moments that are too large, or that the real one lacks, and can choose the wrong order."], "structure": {"cell": {"a": 9.453, "b": 11.221, "c": 5.534}, "sites": [["Y", "8j", 0.2344, 0.3666, 0], ["Co", "4a", 0, 0, 0.25], ["Co", "8j", 0.1089, 0.6376, 0], ["Si", "4b", 0.5, 0, 0.25], ["Si", "8g", 0, 0.2284, 0.25], ["Si", "8j", 0.1564, 0.1009, 0]], "relaxed_in": "r²SCAN", "starting_structure": "a calculated one from the Materials Project"}, "values": {"mean_charges_e": {"Y": 1.69, "Co": -0.79, "Si": -0.2}, "charges_of_unlike_sites_e": {"Co1": -0.47, "Co2": -0.95, "Si1": -0.01, "Si2": -0.18, "Si3": -0.31}, "mean_basin_volumes_Å3": {"Y": 13.9, "Co": 14.3, "Si": 15.2}}, "ground_state": {"method": "r²SCAN", "program": "our DFT code", "energy_above_hull_meV_per_atom": 0, "magnetic_order": "ferromagnetic"}, "run_times": {"this_property": ["Our DFT code, r²SCAN single point with Bader charges (20 atoms, 360 k-points, spin-polarised): 62 s on 16 vCPUs (AMD EPYC)."]}}